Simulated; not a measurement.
{"formula": "Fe2(C2O4)(HPO4)2·4H2O", "space_group": "P2_1/c", "property": "effective masses", "method": {"name": "r²SCAN+U+rVV10 without spin–orbit coupling or phonons, as the bare bands' conductivity masses, averaged over each edge's carriers at 300 K", "program": "The DFT code and BoltzTraP2 26.3.1"}, "notes": ["A carrier's mass is the harmonic mean over directions.", "The distance to the next band is the least at one k-point, among the states within 0.1 eV of the edge.", "The moments are held in their order, which a real crystal may have lost at 300 K. Another order, even of nearly the same energy, can halve or double a heavy mass.", "Values are capped at 50 mₑ. A heavier mass is only rough, and the interpolation's noise can make it far too light.", "These masses can depend strongly on the U, and with the same U two codes differed by a quarter in one of our tests. Real carriers in such a crystal may hop as small polarons, which are left out.", "The remaining notes are on the crystal's structure and ground state.", "In our tests on oxides, the gap in r²SCAN with a U missed measured ones by 0.5 eV on average, and was about as often too wide as too narrow.", "r²SCAN+U+rVV10 can choose the wrong magnetic order, or give one to a crystal that really has none."], "caution": "Some of these results are doubtful; see the notes after them.", "structure": {"cell": {"a": 7.035, "b": 9.225, "c": 9.452, "beta": 102.58}, "sites": [["Fe", "4e", 0.1878, 0.1861, 0.4665], ["H", "4e", 0.1848, 0.6797, 0.4553], ["H", "4e", 0.2739, 0.6318, 0.6691], ["H", "4e", 0.2438, 0.5174, 0.464], ["H", "4e", 0.4133, 0.1772, 0.2012], ["H", "4e", 0.4897, 0.6598, 0.4355], ["C", "4e", 0.4668, 0.5362, 0.0632], ["P", "4e", 0.0394, 0.6014, 0.7841], ["O", "4e", -0.0012, 0.193, 0.5892], ["O", "4e", 0.0417, 0.0603, 0.3162], ["O", "4e", 0.1089, 0.1342, 0.8568], ["O", "4e", 0.2478, 0.6511, 0.7681], ["O", "4e", 0.2892, 0.6131, 0.5014], ["O", "4e", 0.319, 0.0138, 0.5978], ["O", "4e", 0.3862, 0.1784, 0.0948], ["O", "4e", 0.4325, 0.1424, 0.3792]], "relaxed_in": "r²SCAN+U+rVV10 (U = 2.5 eV on Fe)", "starting_structure": "a calculated one from the Materials Project"}, "values": {"electron_mass_mₑ": "over 50", "electron_masses_by_direction_mₑ": {"along b": "over 50", "at 22° from [101]": "over 50", "at 5° from [10−1]": "over 50"}, "electron_density_of_states_mass_mₑ": 34, "effective_density_of_conduction_states_at_300_K_per_cm3": 4.9e+21, "distance_to_the_next_conduction_band_of_its_spin_eV": 0.0, "hole_mass_mₑ": 27, "hole_masses_by_direction_mₑ": {"at 12° from [101]": 19, "along b": 25, "at 5° from [10−1]": "over 50"}, "hole_density_of_states_mass_mₑ": 13, "effective_density_of_valence_states_at_300_K_per_cm3": 1.2e+21, "distance_to_the_next_valence_band_of_its_spin_eV": 0.0}, "ground_state": {"method": "r²SCAN+U+rVV10", "program": "dft", "energy_above_hull_meV_per_atom": 20, "magnetic_order": "antiferromagnetic"}, "notes_on_the_results": {"notes": ["Electrons: 480 mₑ along b, 610 at 22° from [101] and 890 at 5° from [10−1], with a harmonic mean of 620. Their density-of-states mass, with all bands and valleys, is 33.7 mₑ. Two bands of one spin meet at the edge, to within 5 meV.", "Holes: 19.2 mₑ at 12° from [101], 25.1 along b and 52 at 5° from [10−1], with a harmonic mean of 27.0. Their density-of-states mass, with all bands and valleys, is 13.2 mₑ. At the edge's own wavevector, the next band of its spin lies 0.02 eV lower. Among the states within 0.1 eV of the edge, that vertical distance falls to zero.", "The magnetic cell is twice as large as the crystal's primitive cell. That folds the bands, so the next band can be the same one, brought from another wavevector.", "A check of the slopes at some points suggests that the interpolation makes the electrons about 11% too heavy."], "on_the_method": {"known_error": "We have no test on magnets or on bands as narrow as its electrons' and holes', whose masses depend strongly on the functional and the U, and whose real carriers often hop as small polarons."}}, "run_times": {"this_property": ["r²SCAN+U+rVV10 single point with band energies, 9 runs (128 atoms, 36 k-points, spin-polarised): from 91 s (bands at 18 k-points) to 10 min (bands at 104 k-points) on 16 vCPUs, summing to 46 min.", "BoltzTraP2, band interpolation and Boltzmann transport (128 atoms, 48 bands, 77 irreducible k-points): 4 s on 4 vCPUs (AMD EPYC).", "Together these used 12 vCPU-hours."]}}